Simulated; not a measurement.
{"formula": "CrMnAs", "space_group": "P4/nmm", "property": "magnetic moments under pressure", "method": {"name": "r²SCAN, from cells of slightly less and more volume with the shape and atoms relaxed, at 0 K", "program": "dft", "known_error": "In our tests of r²SCAN on three strongly magnetic metals, the net moment's fall with pressure was within 12% of the measured one in two of them, but three times too small in YFe₂, and in 29 crystals whose d ln m/d ln V was 1 or more, another meta-GGA found no magnetic order in half, and typically differed by a factor of two in the rest."}, "notes": ["r²SCAN can give V, Cr or Mn moments that are too large, or that the real metal lacks, and may then make it far too soft. In one test, on ten metals in which a third or more of the atoms were of those elements and had at least 1 μB, three bulk moduli were 24 to 43% below the measured ones, and the rest within 18%.", "The remaining notes are on the crystal's structure and ground state.", "r²SCAN puts the magnetic metals Cr, Fe and Co too low in energy beside many of their compounds, so one that has been made can seem unstable, most of all where that element is among its competing phases.", "r²SCAN can give a metal moments that are too large, or that the real one lacks, and can choose the wrong order.", "r²SCAN's large moments on Cr or Mn made several metals' volumes over 5% too large in our tests."], "caution": "The crystal's structure or ground state is in some doubt; see the notes after the results.", "structure": {"origin_choice": 2, "cell": {"a": 3.883, "c": 6.407}, "sites": [["Cr", "2a", 0.75, 0.25, 0], ["Mn", "2c", 0.25, 0.25, 0.3387], ["As", "2c", 0.25, 0.25, 0.733]], "relaxed_in": "r²SCAN", "starting_structure": "a calculated one from the Open Quantum Materials Database"}, "values": {"log_moment_slope_with_log_volume": 0.7, "hydrostatic_bulk_modulus_GPa": 68.9}, "ground_state": {"method": "r²SCAN", "program": "dft", "energy_above_hull_meV_per_atom": 33, "magnetic_order": "antiferromagnetic"}, "notes_on_the_results": {"notes": ["With 2% less and more volume (steps of 0.02 in ln V), and the shape and atoms relaxed, in the same magnetic order, the pressure changes by +1.40 and −1.35 GPa, which is a bulk modulus of 68.9 GPa. Each 1% of volume changes a by 0.42% and c by 0.15%.", "The integral of the spin density's size, which is 2.64 μB per atom, changes by −1.46% when squeezed and by +1.34% when stretched, so d ln m/d ln V is 0.70.", "The remaining notes are on the crystal's structure and ground state.", "In its magnetic order, a distortion strains the crystal by up to 0.5% and shifts atoms by up to 0.05 Å, which is averaged out in the structure that is given."]}, "run_times": {"this_property": ["r²SCAN relaxation in a fixed cell, 6 runs (6 atoms, 972 k-points, spin-polarised): from 32 s (2 steps) to 49 s (4 steps) on 16 vCPUs (AMD EPYC), summing to 4.2 min."]}}